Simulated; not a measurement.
{"formula": "SrAuSi3", "space_group": "I4mm", "property": "cell", "units": {"volume": "Å³ per atom", "a": "Å", "c": "Å"}, "notes": ["A calculated cell leaves out zero-point and thermal expansion, unless its method names them.", "The starting structure is a calculated one from the Materials Project, with 5 atoms in the primitive cell.", "A method without structure_from relaxed the crystal itself. Its time sums all of its runs on this crystal, with any search of magnetic orders. A method with structure_from starts from that ground state, whose runs its time leaves out, and so does one with relaxed_again_from, which then relaxes the crystal by its own method. Runs on elements and free atoms, which many crystals share, are mostly left out too. Machines differ, so like runs' times can differ severalfold. K-points are counted before symmetry."], "calculated": {"the local density approximation": [{"method": "LDA", "program": "our DFT code", "values": {"volume": 18.57, "a": 4.361, "c": 9.767}, "vCPU_hours": 0.066, "longest_run": "Our DFT code, LDA relaxation (5 atoms, 972 k-points, 4 steps): 14 s on 4 vCPUs (AMD EPYC)"}], "GGAs": [{"method": "AM05", "program": "VASP 6.6.1", "values": {"volume": 18.94, "a": 4.398, "c": 9.79}}, {"method": "BLYP", "program": "our DFT code", "values": {"volume": 21.08, "a": 4.552, "c": 10.171}, "vCPU_hours": 0.068, "longest_run": "Our DFT code, BLYP relaxation (5 atoms, 864 k-points, 4 steps): 14 s on 4 vCPUs (AMD EPYC)"}, {"method": "PBE", "program": "our DFT code", "values": {"volume": 19.75, "a": 4.457, "c": 9.943}, "vCPU_hours": 0.06, "longest_run": "Our DFT code, PBE single point with band energies (5 atoms, 512 k-points, bands at 199 k-points): 12 s on 4 vCPUs (AMD EPYC)"}, {"method": "PBEsol", "program": "our DFT code", "values": {"volume": 19.01, "a": 4.391, "c": 9.861}, "vCPU_hours": 0.064, "longest_run": "Our DFT code, PBEsol relaxation (5 atoms, 972 k-points, 4 steps): 14 s on 4 vCPUs (AMD EPYC)"}, {"method": "revPBE", "program": "our DFT code", "values": {"volume": 20.11, "a": 4.48, "c": 10.017}, "vCPU_hours": 0.067, "longest_run": "Our DFT code, revPBE relaxation (5 atoms, 864 k-points, 4 steps): 14 s on 4 vCPUs (AMD EPYC)"}, {"method": "RPBE", "program": "our DFT code", "values": {"volume": 20.22, "a": 4.483, "c": 10.065}, "vCPU_hours": 0.057, "longest_run": "Our DFT code, RPBE single point with band energies (5 atoms, 432 k-points, bands at 199 k-points): 15 s on 4 vCPUs (AMD EPYC)"}], "GGAs with dispersion forces": [{"method": "BEEF-vdW", "program": "VASP 6.6.1", "values": {"volume": 19.83, "a": 4.463, "c": 9.956}}, {"method": "optB86b-vdW", "program": "VASP 6.6.1", "values": {"volume": 19.45, "a": 4.444, "c": 9.848}}, {"method": "optB88-vdW", "program": "VASP 6.6.1", "values": {"volume": 19.87, "a": 4.479, "c": 9.902}}, {"method": "PBE+D3", "program": "our DFT code", "values": {"volume": 18.95, "a": 4.379, "c": 9.882}, "vCPU_hours": 0.064, "longest_run": "Our DFT code, PBE+D3 relaxation (5 atoms, 972 k-points, 4 steps): 14 s on 4 vCPUs (AMD EPYC)"}, {"method": "rev-vdW-DF2", "program": "VASP 6.6.1", "values": {"volume": 19.49, "a": 4.447, "c": 9.851}}, {"method": "revPBE+D3", "program": "our DFT code", "values": {"volume": 18.59, "a": 4.345, "c": 9.851}, "vCPU_hours": 0.049, "longest_run": "Our DFT code, revPBE+D3 single point with band energies (5 atoms, 512 k-points, bands at 210 k-points): 10 s on 4 vCPUs (AMD EPYC)"}, {"method": "rVV10", "program": "VASP 6.6.1", "values": {"volume": 20.19, "a": 4.497, "c": 9.982}}, {"method": "vdW-DF-cx", "program": "VASP 6.6.1", "values": {"volume": 19.21, "a": 4.425, "c": 9.813}}, {"method": "vdW-DF2", "program": "VASP 6.6.1", "values": {"volume": 21.64, "a": 4.599, "c": 10.231}}, {"method": "vdW-DF3-opt2", "program": "VASP 6.6.1", "values": {"volume": 19.4, "a": 4.441, "c": 9.836}}], "meta-GGAs": [{"method": "LAK", "program": "VASP 6.6.1", "values": {"volume": 19.6, "a": 4.434, "c": 9.966}}, {"method": "MS2", "program": "VASP 6.6.1", "values": {"volume": 19.1, "a": 4.414, "c": 9.801}}, {"method": "revTPSS", "program": "VASP 6.6.1", "values": {"volume": 19.06, "a": 4.413, "c": 9.789}}, {"method": "r²SCAN", "program": "our DFT code", "values": {"volume": 19.41, "a": 4.42, "c": 9.936}, "vCPU_hours": 0.079, "longest_run": "Our DFT code, r²SCAN single point with band energies (5 atoms, 512 k-points, bands at 199 k-points): 14 s on 4 vCPUs (AMD EPYC)"}, {"method": "r²SCAN", "program": "VASP 6.6.1", "values": {"volume": 19.39, "a": 4.429, "c": 9.888}}, {"method": "r²SCAN+D3", "program": "our DFT code", "values": {"volume": 19.06, "a": 4.392, "c": 9.88}, "vCPU_hours": 0.068, "longest_run": "Our DFT code, r²SCAN+D3 single point with band energies (5 atoms, 512 k-points, bands at 199 k-points): 14 s on 4 vCPUs (AMD EPYC)"}, {"method": "r²SCAN+D4", "program": "our DFT code", "values": {"volume": 19.2, "a": 4.404, "c": 9.901}, "vCPU_hours": 0.068, "longest_run": "Our DFT code, r²SCAN+D4 single point with band energies (5 atoms, 512 k-points, bands at 199 k-points): 18 s on 4 vCPUs (AMD EPYC)"}, {"method": "r²SCAN+rVV10", "program": "our DFT code", "values": {"volume": 19.22, "a": 4.406, "c": 9.901}, "vCPU_hours": 0.086, "longest_run": "Our DFT code, r²SCAN+rVV10 single point with band energies (5 atoms, 512 k-points, bands at 199 k-points): 19 s on 4 vCPUs (AMD EPYC)"}, {"method": "SCAN", "program": "VASP 6.6.1", "values": {"volume": 18.9, "a": 4.389, "c": 9.811}}], "hybrid functionals": [{"method": "B3LYP", "program": "our DFT code", "values": {"volume": 20.42, "a": 4.471, "c": 10.216}, "vCPU_hours": 3.1, "longest_run": "Our DFT code, B3LYP relaxation (5 atoms, 147 k-points, 5 steps): 11 min on 16 vCPUs (AMD EPYC)"}, {"method": "HSE06", "program": "our DFT code", "values": {"volume": 19.38, "a": 4.403, "c": 9.998}, "vCPU_hours": 3.3, "longest_run": "Our DFT code, HSE06 relaxation (5 atoms, 147 k-points, 4 steps): 12 min on 16 vCPUs (AMD EPYC)"}, {"method": "HSE06+D3", "program": "our DFT code", "values": {"volume": 18.42, "a": 4.33, "c": 9.827}, "vCPU_hours": 2.5, "longest_run": "Our DFT code, HSE06+D3 relaxation (5 atoms, 147 k-points, 5 steps): 9.3 min on 16 vCPUs (AMD EPYC)"}, {"method": "HSEsol", "program": "our DFT code", "values": {"volume": 18.92, "a": 4.373, "c": 9.895}, "vCPU_hours": 5.6, "longest_run": "Our DFT code, HSEsol relaxation (5 atoms, 147 k-points, 5 steps): 21 min on 16 vCPUs (Intel Xeon)"}, {"method": "PBE0", "program": "our DFT code", "values": {"volume": 19.33, "a": 4.397, "c": 9.999}, "vCPU_hours": 4.0, "longest_run": "Our DFT code, PBE0 relaxation (5 atoms, 147 k-points, 4 steps): 15 min on 16 vCPUs (AMD EPYC)"}, {"method": "r²SCAN0", "program": "our DFT code", "values": {"volume": 19.18, "a": 4.387, "c": 9.967}, "vCPU_hours": 5.6, "longest_run": "Our DFT code, r²SCAN0 relaxation (5 atoms, 147 k-points, 4 steps): 21 min on 16 vCPUs (Intel Xeon)"}, {"method": "r²SCANh", "program": "our DFT code", "values": {"volume": 19.32, "a": 4.404, "c": 9.964}, "vCPU_hours": 1.5, "longest_run": "Our DFT code, r²SCANh relaxation (5 atoms, 147 k-points, 4 steps): 5.2 min on 16 vCPUs (Intel Xeon)"}]}, "without_a_value": [{"methods": ["OFR2 in VASP"], "why": "It gave no result. The electrons did not reach self-consistency."}]}